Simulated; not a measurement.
{"material": "amorphous Mo₅₅Ni₁₇Ti₁₇Co₁₁", "nominal_atomic_percent": {"Co": 11.0, "Mo": 55.0, "Ni": 17.0, "Ti": 17.0}, "how_its_cells_were_made": "The learned potential PET-OMat-S 1.0 cooled 6 melts of about 100 atoms (starting temperature 1900 to 2300 K) at 16 to 46 K/ps, with its pressure corrected to DFT's, to 45% of their starting temperature, and then to 300 K in a few ps. VASP, in r²SCAN at one k-point, with collinear spin from a ferromagnetic start, then relaxed each glass's atoms and volume at 0 K. So fast a quench leaves more disorder than a real glass has, and the composition may really crystallise or unmix.", "cell": "Number 2 of 6. One cell's values scatter about the glass's.", "atoms_in_the_cell": {"Co": 12, "Mo": 56, "Ni": 17, "Ti": 17}, "structure": {"method": "A learned potential's quench, relaxed in r²SCAN by VASP.", "cubic_cell_side_angstrom": 11.403, "positions_angstrom": {"Co": [[6.9, 11.32, 2.56], [0.85, 8.8, 7.16], [4.52, 5.1, 5.38], [5.18, 0.32, 7.22], [7.69, 9.44, 1.18], [6.47, 2.13, 3.61], [3.23, 1.82, 7.65], [8.83, 2.88, 4.08], [1.09, 9.4, 9.39], [8.38, 7.66, 10.67], [9.66, 5.73, 0.96], [10.37, 9.85, 3.97]], "Mo": [[2.92, 5.68, 1.6], [3.11, 8.03, 8.71], [6.14, 0.02, 4.98], [10.1, 8.35, 8.8], [9.31, 9.98, 10.52], [0.99, 6.73, 9.13], [3.34, 5.67, 10.2], [10.71, 11.05, 8.26], [0.3, 10.91, 5.85], [3.44, 8.79, 5.91], [7.93, 6.18, 8.29], [2.09, 3.9, 5.94], [5.65, 7.16, 9.93], [10.15, 5.68, 9.69], [0.66, 5.14, 0.1], [4.67, 2.47, 5.62], [2.15, 6.31, 6.85], [4.78, 9.64, 3.61], [1.14, 1.08, 1.81], [8.46, 3.62, 8.39], [3.15, 0.9, 0.05], [0.81, 8.14, 4.81], [6.48, 9.47, 10.4], [11.1, 4.4, 7.43], [5.34, 7.37, 4.71], [5.87, 2.35, 8.22], [0.4, 10.28, 0.02], [7.93, 7.04, 5.92], [2.66, 10.19, 1.56], [9.04, 4.55, 6.02], [5.29, 10.56, 0.96], [9.65, 5.11, 3.45], [10.72, 3.29, 1.86], [10.4, 0.92, 11.18], [2.85, 8.05, 2.95], [7.48, 4.24, 1.87], [6.92, 2.81, 10.68], [2.09, 1.73, 4.76], [5.09, 9.53, 8.18], [1.75, 10.6, 3.86], [9.8, 1.65, 6.64], [10.53, 6.89, 6.81], [3.45, 10.06, 10.34], [4.01, 4.39, 7.67], [4.16, 2.85, 9.98], [8.67, 0.34, 4.55], [5.53, 1.98, 1.12], [5.38, 6.93, 7.23], [7.71, 5.32, 10.81], [2.67, 6.01, 4.28], [2.83, 3.29, 0.84], [8.41, 1.82, 1.92], [4.38, 7.86, 0.69], [9.55, 3.36, 10.99], [1.37, 3.79, 3.16], [1.93, 7.89, 0.1]], "Ni": [[5.84, 4.76, 9.23], [9.85, 7.49, 4.3], [10.82, 2.34, 9.0], [6.48, 9.21, 6.06], [0.86, 1.84, 7.08], [8.66, 1.26, 9.22], [7.61, 8.62, 8.22], [0.78, 2.61, 11.07], [11.1, 3.26, 5.1], [3.68, 11.35, 5.4], [7.67, 6.6, 3.44], [10.9, 7.67, 11.24], [6.46, 4.52, 6.86], [5.36, 0.43, 9.87], [0.2, 5.62, 4.95], [5.21, 5.92, 2.78], [0.41, 8.97, 2.19]], "Ti": [[0.45, 6.47, 2.41], [1.6, 3.77, 9.04], [4.09, 0.85, 2.95], [9.62, 10.8, 1.96], [7.33, 2.17, 6.13], [6.82, 7.25, 1.32], [7.54, 11.11, 7.94], [9.54, 8.01, 1.78], [5.25, 4.87, 0.44], [9.43, 9.45, 6.26], [2.52, 10.7, 7.52], [1.39, 0.82, 9.42], [10.93, 1.24, 3.79], [4.29, 3.67, 3.22], [7.52, 0.32, 11.24], [7.74, 9.14, 3.72], [6.73, 4.53, 4.48]]}}, "density": {"method": "The volume that VASP's r²SCAN gave after the learned potential's quench.", "known_error": "Against 31 measured amorphous metals it was 3% high on average, and its root-mean-square error in a change was 9%.", "g_per_cm3": 8.84}}